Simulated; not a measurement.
{"formula": "Ba3Au4Ga2", "space_group": "C2/m", "property": "Bader charges", "method": {"name": "r²SCAN, with Bader's analysis of the density", "program": "our DFT code", "known_error": "In our tests on over 100 crystals, our DFT code's and VASP's mean charges of an element differed by 0.01 e in the median, and by about 0.3 e at most, in perchlorates, where our DFT code's match a calculation with all the electrons."}, "notes": ["Sites are numbered by element in the order of the structure's list, and are given only where an element's atoms differ by 0.05 e or more.", "A Bader charge is not an oxidation state: in a salt it's usually smaller, and in an alloy it also counts how the atoms share the space.", "Our own script averages the atoms' charges, and gives any maximum of the density on a bond between two like atoms of a non-metal or metalloid to those atoms.", "Electrons between the atoms, as in an electride, count as an atom's unless the density has a maximum there.", "The values leave out spin–orbit coupling."], "structure": {"cell": {"a": 12.263, "b": 4.646, "c": 9.192, "beta": 103.12}, "sites": [["Ba", "2a", 0, 0, 0], ["Ba", "4i", 0.3363, 0, 0.3256], ["Au", "4i", 0.0638, 0, 0.3845], ["Au", "4i", 0.2865, 0, 0.9308], ["Ga", "4i", 0.3867, 0, 0.7097]], "relaxed_in": "r²SCAN", "starting_structure": "a calculated one from the Alexandria database"}, "values": {"mean_charges_e": {"Ba": 1.31, "Au": -0.97, "Ga": -0.01}, "charges_of_unlike_sites_e": {"Au1": -1.04, "Au2": -0.91}, "mean_basin_volumes_Å3": {"Ba": 27.4, "Au": 31.7, "Ga": 23.1}}, "ground_state": {"method": "r²SCAN", "program": "our DFT code", "energy_above_hull_meV_per_atom": 51, "magnetic_order": "none"}, "run_times": {"this_property": ["Our DFT code, r²SCAN single point with Bader charges (9 atoms, 384 k-points): 20 s on 16 vCPUs (AMD EPYC)."]}}